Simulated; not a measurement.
{"formula": "C19H13ClO", "space_group": "Pc", "property": "band gap", "method": {"name": "HSE06, without phonons or spin–orbit coupling, but for the values that name the coupling", "program": "dft", "known_error": ""}, "notes": ["Coordinates of k are in the reciprocal axes of the conventional cell."], "values": {"band_gap_eV": 2.84, "gap_type": "indirect, but nearly direct", "valence_top_at": "zone-boundary point k = (0.5, 0, 0)", "conduction_bottom_at": "zone-boundary point k = (0.5, 0.5, 0)", "least_direct_gap_eV": 2.87, "least_direct_gap_at": "zone-boundary point k = (0.5, 0, 0)", "band_gap_with_spin_orbit_eV": 2.84}, "structure": {"cell": {"a": 11.837, "b": 7.906, "c": 7.394, "beta": 96.25}, "sites": [["C", "2a", 0, 0.0022, 0], ["C", "2a", 0.0212, 0.2855, 0.393], ["C", "2a", 0.0433, 0.4159, 0.8279], ["C", "2a", 0.1158, 0.0076, 0.0673], ["C", "2a", 0.1378, 0.2811, 0.4676], ["C", "2a", 0.1572, 0.421, 0.9037], ["C", "2a", 0.1833, 0.1312, 0.5506], ["C", "2a", 0.2045, 0.4295, 0.4677], ["C", "2a", 0.4667, 0.0911, 0.395], ["C", "2a", 0.5123, 0.0656, 0.9465], ["C", "2a", 0.5326, 0.2341, 0.435], ["C", "2a", 0.6215, 0.0825, 0.0345], ["C", "2a", 0.642, 0.2228, 0.5287], ["C", "2a", 0.6853, 0.0614, 0.5761], ["C", "2a", 0.7071, 0.3759, 0.5697], ["C", "2a", 0.8035, 0.3898, 0.6836], ["C", "2a", 0.8633, 0.447, 0.2052], ["C", "2a", 0.9543, 0.1397, 0.4128], ["C", "2a", 0.9762, 0.4406, 0.3145], ["H", "2a", 0.0102, 0.2974, 0.7712], ["H", "2a", 0.1503, 0.1202, 0.1365], ["H", "2a", 0.2073, 0.3063, 0.9069], ["H", "2a", 0.2719, 0.131, 0.607], ["H", "2a", 0.2929, 0.4236, 0.5255], ["H", "2a", 0.382, 0.1009, 0.3238], ["H", "2a", 0.4989, 0.3577, 0.394], ["H", "2a", 0.6571, 0.2058, 0.0694], ["H", "2a", 0.6749, 0.4902, 0.5], ["H", "2a", 0.7707, 0.0472, 0.6436], ["H", "2a", 0.8376, 0.2826, 0.7627], ["H", "2a", 0.8654, 0.1425, 0.3614], ["H", "2a", 0.9461, 0.1101, 0.0204], ["O", "2a", 0.8228, 0.3191, 0.1276], ["Cl", "2a", 0.4321, 0.248, 0.9004]], "relaxed_in": "r²SCAN+rVV10", "starting_structure": "a measured one from the Crystallography Open Database"}, "ground_state": {"method": "r²SCAN+rVV10", "program": "dft", "energy_above_hull_meV_per_atom": 203, "band_gap_eV": 2.21, "magnetic_order": "none"}, "notes_on_the_results": {"notes": ["Spin–orbit coupling doesn't change the gap in r²SCAN on this structure, and so is taken not to change HSE06's.", "The remaining notes are on the crystal's structure and ground state.", "Its volume ends 9% smaller than in the measured structure from which it began. The calculation leaves out thermal and zero-point expansion."]}, "run_times": {"this_property": ["HSE06 single point with band energies (68 atoms, 18 k-points, bands at 6 k-points): 52 s on 32 vCPUs (Intel Xeon).", "r²SCAN single point, 2 runs (68 atoms): 19 s (18 k-points) and 42 s (60 k-points) on 16 vCPUs (Intel Xeon).", "r²SCAN single point with band energies, 2 runs (68 atoms, 18 k-points): 50 s (bands at 43 k-points) and 53 s (bands at 69 k-points) on 16 vCPUs (Intel Xeon).", "r²SCAN+SOC single point with band energies (68 atoms, 18 k-points, with a search for the band edges over many further k-points): 7.9 min on 16 vCPUs (Intel Xeon).", "Together these used 3.3 vCPU-hours.", "Of these, the runs added for a study of the band edges with spin–orbit coupling (methods run: r²SCAN, r²SCAN+SOC) used 2.8 vCPU-hours.", "A calculation may also rest on runs that weren't added for it."]}}